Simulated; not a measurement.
{"formula": "Rb2CdBr2Cl2", "space_group": "I4/mmm", "property": "spin–orbit splittings at the band edges", "method": {"name": "r²SCAN with spin–orbit coupling", "program": "dft", "known_error": "In our tests on 11 semiconductors with no atom heavier than tellurium, r²SCAN's split-off energies were typically 5% under the measured ones (in Carrier and Wei, arXiv:cond-mat/0403409), while its gaps are usually too narrow, and its spin splittings have had only one test against measurement (Sakano et al., arXiv:1205.3005)."}, "notes": ["The bands, and so the gap, were made self-consistent with spin–orbit coupling, with no atom moved.", "The crystal has an inversion, which with time reversal keeps every level twofold, so no band's spins are split.", "Coordinates of k are in the reciprocal axes of the conventional cell.", "The remaining notes are on the crystal's structure and ground state.", "The gap of a halide in r²SCAN+rVV10 is typically 25 to 35% too narrow, by our tests."], "values": {"r²SCAN_gap_without_the_coupling_eV": 3.49, "r²SCAN_gap_with_the_coupling_eV": 3.39, "valence_top_at": "zone-boundary point k = (0.5, 0.5, 0)", "conduction_bottom_at": "Γ", "valence_spin_splitting_meV": 0, "valence_spin_splitting_coefficient_α_eV_Å": 0, "conduction_spin_splitting_meV": 0, "conduction_spin_splitting_coefficient_α_eV_Å": 0}, "structure": {"cell": {"a": 5.198, "c": 16.794}, "sites": [["Rb", "4e", 0, 0, 0.3649], ["Cd", "2a", 0, 0, 0], ["Br", "4e", 0, 0, 0.1631], ["Cl", "4c", 0, 0.5, 0]], "relaxed_in": "r²SCAN+rVV10", "starting_structure": "a calculated one, made by putting other elements into a structure from the Materials Project or the Crystallography Open Database and relaxing it with the learned potential PET-OMat"}, "ground_state": {"method": "r²SCAN+rVV10", "program": "dft", "energy_above_hull_meV_per_atom": 0, "magnetic_order": "none"}, "notes_on_the_results": {"notes": ["Without the coupling, neither edge is a threefold level that lies clear of the other bands, so no split-off energy is given."]}, "run_times": {"this_property": ["r²SCAN single point, 2 runs (7 atoms): 3 s (36 k-points) and 8 s (147 k-points) on 4 vCPUs.", "r²SCAN single point with band energies, 3 runs (7 atoms, 36 k-points): from 7 s (bands at 15 k-points) to 10 s (bands at 50 k-points) on 4 vCPUs (Intel Xeon), summing to 25 s.", "r²SCAN+SOC single point with band energies (7 atoms, 36 k-points, with a search for the band edges over many further k-points): 13 s on 16 vCPUs (Intel Xeon).", "Together these used 5.9 vCPU-minutes."]}}